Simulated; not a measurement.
{"formula": "Al2O3", "crystal": "Al2O3", "space_group": "R-3c", "property": "how much a point defect lowers the lattice thermal conductivity", "of": {"defect": "Au on Al's site", "site": "12c (0, 0, 0.1482)", "charge": 2, "unpaired_electrons": 0, "guest's_distance_from_that_site_in_r²SCAN_Å": 0.07, "masses_amu": {"Au": 197.0, "Al": 27.0}, "1e20_per_cm3_as_percent_of_the_atoms": 0.085}, "series": ["Defects on Al's site in Al2O3, at a charge of +2, as scatterers of heat", "Au on Al's site in Al2O3, at each charge, as a scatterer of heat", "Au on Al's site in different crystals, at a charge of +2, as a scatterer of heat"], "method": {"programs": "VASP 6.6.1 for the forces, phono3py 4.13 for three-phonon scattering and the Boltzmann equation, FourPhonon 1.3 for four-phonon scattering, and our own scripts for the sum over the three lowest branches, isotope scattering (by Tamura's formula), relaxations, force constants and T-matrix", "steps": ["The defect's spin and starting structure were taken from a separate search of ours in VASP, among several structures.", "It was relaxed in r²SCAN in supercells of 80 and 160 sites, and from r²SCAN's structure in HSE06 and in PBEsol in 80, each at that method's own lattice constants, in a uniform background charge. Its distances and stretching constants are given for the large supercell in r²SCAN, and for the small one in the other two.", "In each of those, force constants were calculated for the guest and its first neighbours, and for any far-moved or spin-bearing atoms and their neighbours, by moves of ±0.02 Å, with symmetry used for equivalent atoms. In r²SCAN's small supercell that was done for the nearest 11 atoms, out to about the second neighbours, and every method takes the outer ones' part from there. HSE06 and PBEsol take the change from the small supercell to the large one from r²SCAN. Further out, to about 8 Å, the change in the force constants comes from the defect's strain and the pure crystal's third-order constants.", "Each phonon's rate of scattering is the T-matrix's, which holds to all orders for one defect in an endless crystal (after Mingo and others, 2010). It's averaged over the defect's orientations, multiplied by the concentration, and added to the phonon's other rates. A rate that is given for a frequency is a weighted mean over the phonons within about 12% of it, each scaled to it as the fourth power (or within about 20% and as the square, for the pure crystal's). So near a sharp resonance it can be far from the rate at that very frequency. Mass and bonds interfere, so their separate parts don't add up to the whole. A resonance here is a frequency at which one scattering channel's phase shift rises through an odd multiple of π/2, where that channel scatters as strongly as it can. It may be sharp or very broad, and is counted only if the shift goes on by at least 0.1π before it falls back. The shifts are found with the crystal's spectrum smoothed over about 0.2% of its highest frequency, so a resonance that needs a sharper feature of that spectrum, such as a flat band's edge, isn't counted. In 200 tests on coarser grids of frequencies and wavevectors, 96% gave the same result within 3%. In the others the lowest resonance moved by up to 60%, or was found on only one grid.", "The pure crystal was relaxed in each method, at 0 K and with no thermal expansion. HSE06's was relaxed in r²SCAN with the hybrid's change in the forces and stress added, as found in a supercell of 80 atoms.", "Its harmonic force constants come from moving each atom by ±0.02 Å, in r²SCAN in a supercell of 160 atoms. HSE06's and PBEsol's are those, plus the method's own difference from r²SCAN in 80 atoms. Each supercell has one k-point, away from Γ, and a cutoff of 420 eV. The dipoles' long-range part has VASP's Born charges in PBEsol, and the electronic permittivity in r²SCAN from our DFT code. It's multiplied by 1.01 in HSE06 and 0.92 in PBEsol, as fitted to their distant force constants.", "Its third- and fourth-order constants were fitted to the forces in small, randomly shaken supercells, in r²SCAN and in PBEsol. HSE06 has no fit of its own. It takes r²SCAN's, with the third order multiplied by 0.99, the ratio of the two methods' cubic forces in one shaken supercell.", "The conductivity is the lattice's alone, with three-phonon, four-phonon and natural isotope scattering, and is a mean over directions unless one is named. Relaxation times were summed over a mesh of 2,535 wavevectors, except in the three lowest branches, which our own script summed over 6,000 distinct ones that crowd towards Γ. There the three- and four-phonon rates are interpolated, with the three-phonon ones near Γ calculated on meshes two and four times as fine. For longer waves than were calculated, both are taken to fall as the square of the frequency. What the full solution of the Boltzmann equation adds to the relaxation times' result was taken from a mesh of 441 wavevectors, and the tunnelling between branches was added."], "known_error": "This method missed our pass mark against measurements at 300 K. For 11 impurities that give few free carriers, r²SCAN's added thermal resistivity is typically off by a factor of 1.6, either way, where the mark was 1.5. The worst three are off by 2.5 to 3, and the conductivity itself typically by 22%. Of 21 pairs of their samples that differ clearly, 15 are in the right order. A twelfth impurity gave no result. No oxide is in that check. It's much worse for dopants that give free carriers. For five in Si, 3C-SiC and GaN, the measured added resistivity is typically four times r²SCAN's, and can be far more, probably because the carriers' own scattering is left out. So these values aren't those of a crystal with that many free carriers. The change in the force constants is cut off beyond the nearest atoms, in every method alike. Against r²SCAN's own forces for a frozen sound wave, on ten dopants, that put the bonds' part of the scattering off by about 10% in the middle of the acoustic band, and by a typical factor of 1.5 (2.7 at worst) at the lowest frequencies tested, either way. Against published calculations of 12 defects, r²SCAN's added resistivity is within 40% for nine. For three shallow dopants it's about two to four times smaller than theirs, which we haven't explained."}, "results": {"r²SCAN": {"mean_conductivity_at_300_K_without_free_carriers_W_per_m_K": {"pure": 38.8, "1e17 per cm³": 38.8, "1e18 per cm³": 38.5, "1e19 per cm³": 35.7, "1e20 per cm³": 24.7, "1e21 per cm³": 10.6}, "defects_per_cm3_that_lower_it_by": {"a tenth": 1.3e+19, "half": 2.2e+20}, "with_1e20_defects_per_cm3": {"fall_at_300_K_percent": 36, "added_thermal_resistivity_at_300_K_m_K_per_kW": 15, "conductivity_at_300_K_with_part_of_the_scattering_W_per_m_K": {"the change of mass alone": 27.5, "the change of the bonds alone": 34.4}, "other_conductivities_W_per_m_K": {"across c, at 300 K": {"pure": 38.9, "with_defects": 25.0}, "along c, at 300 K": {"pure": 38.7, "with_defects": 24.2}, "at 200 K": {"pure": 76.0, "with_defects": 37.2}, "at 400 K": {"pure": 26.5, "with_defects": 19.1}, "at 600 K": {"pure": 16.7, "with_defects": 13.5}, "with boundaries that limit free paths to 20 nm, at 300 K": {"pure": 13.3, "with_defects": 10.3}, "with boundaries that limit free paths to 100 nm, at 300 K": {"pure": 22.5, "with_defects": 14.8}, "with boundaries that limit free paths to 1000 nm, at 300 K": {"pure": 32.2, "with_defects": 19.6}}, "below_which_half_of_the_heat_is_carried_by_relaxation_times_at_300_K": {"frequency_THz": {"pure": 5.1}, "free_path_nm": {"pure": 53}}, "mean_scattering_rates_of_phonons_at_300_K_per_ns": {"2 THz": {"by_the_defects": 4.6, "by_their_mass_alone": 5.2, "by_their_bonds_alone": 0.49, "in_the_pure_crystal": 33}, "3 THz": {"by_the_defects": 42, "by_their_mass_alone": 96, "by_their_bonds_alone": 2.6, "in_the_pure_crystal": 75}, "4 THz": {"by_the_defects": 310, "by_their_mass_alone": 570, "by_their_bonds_alone": 8.5, "in_the_pure_crystal": 130}, "6 THz": {"by_the_defects": 200, "by_their_mass_alone": 82, "by_their_bonds_alone": 42, "in_the_pure_crystal": 260}, "8 THz": {"by_the_defects": 140, "by_their_mass_alone": 69, "by_their_bonds_alone": 80, "in_the_pure_crystal": 360}, "12 THz": {"by_the_defects": 160, "by_their_mass_alone": 43, "by_their_bonds_alone": 140, "in_the_pure_crystal": 350}}}, "lowest_resonance": {"frequency_THz": 4.5}, "the_guest's_neighbours": [{"to": "3 O", "distance_Å": 1.98, "stretching_constant_eV_per_Å2": 17.6}, {"to": "3 O", "distance_Å": 2.0, "stretching_constant_eV_per_Å2": 15.2}], "Al's_neighbours_in_the_pure_crystal": [{"to": "3 O", "distance_Å": 1.85, "stretching_constant_eV_per_Å2": 6.7}, {"to": "3 O", "distance_Å": 1.97, "stretching_constant_eV_per_Å2": 1.5}], "principal_stiffnesses_against_moving_that_atom_alone_eV_per_Å2": {"Au": [50.0, 55.2, 55.2], "Al in the pure crystal": [20.3, 23.0, 23.0]}}, "HSE06": {"mean_conductivity_at_300_K_without_free_carriers_W_per_m_K": {"pure": 36.7, "1e17 per cm³": 36.6, "1e18 per cm³": 36.3, "1e19 per cm³": 33.9, "1e20 per cm³": 23.7, "1e21 per cm³": 10.3}, "defects_per_cm3_that_lower_it_by": {"a tenth": 1.4e+19, "half": 2.3e+20}, "with_1e20_defects_per_cm3": {"fall_at_300_K_percent": 35, "added_thermal_resistivity_at_300_K_m_K_per_kW": 15, "conductivity_at_300_K_with_part_of_the_scattering_W_per_m_K": {"the change of mass alone": 26.2, "the change of the bonds alone": 32.6}, "other_conductivities_W_per_m_K": {"across c, at 300 K": {"pure": 36.7, "with_defects": 23.9}, "along c, at 300 K": {"pure": 36.6, "with_defects": 23.2}, "at 200 K": {"pure": 71.3, "with_defects": 35.6}, "at 400 K": {"pure": 25.2, "with_defects": 18.3}, "at 600 K": {"pure": 15.9, "with_defects": 13.0}, "with boundaries that limit free paths to 20 nm, at 300 K": {"pure": 12.9, "with_defects": 10.0}, "with boundaries that limit free paths to 100 nm, at 300 K": {"pure": 21.5, "with_defects": 14.3}, "with boundaries that limit free paths to 1000 nm, at 300 K": {"pure": 30.5, "with_defects": 18.9}}, "below_which_half_of_the_heat_is_carried_by_relaxation_times_at_300_K": {"frequency_THz": {"pure": 5.1}, "free_path_nm": {"pure": 51}}, "mean_scattering_rates_of_phonons_at_300_K_per_ns": {"2 THz": {"by_the_defects": 4.7, "by_their_mass_alone": 5.5, "by_their_bonds_alone": 0.54, "in_the_pure_crystal": 35}, "3 THz": {"by_the_defects": 42, "by_their_mass_alone": 110, "by_their_bonds_alone": 3.0, "in_the_pure_crystal": 80}, "4 THz": {"by_the_defects": 290, "by_their_mass_alone": 530, "by_their_bonds_alone": 9.6, "in_the_pure_crystal": 140}, "6 THz": {"by_the_defects": 210, "by_their_mass_alone": 78, "by_their_bonds_alone": 48, "in_the_pure_crystal": 280}, "8 THz": {"by_the_defects": 150, "by_their_mass_alone": 68, "by_their_bonds_alone": 84, "in_the_pure_crystal": 380}, "12 THz": {"by_the_defects": 160, "by_their_mass_alone": 42, "by_their_bonds_alone": 140, "in_the_pure_crystal": 380}}}, "lowest_resonance": {"frequency_THz": 4.6}, "the_guest's_neighbours": [{"to": "3 O", "distance_Å": 1.96, "stretching_constant_eV_per_Å2": 18.7}, {"to": "3 O", "distance_Å": 1.97, "stretching_constant_eV_per_Å2": 17.0}], "Al's_neighbours_in_the_pure_crystal": [{"to": "3 O", "distance_Å": 1.85, "stretching_constant_eV_per_Å2": 6.4}, {"to": "3 O", "distance_Å": 1.97, "stretching_constant_eV_per_Å2": 1.4}], "principal_stiffnesses_against_moving_that_atom_alone_eV_per_Å2": {"Au": [55.4, 60.0, 60.0], "Al in the pure crystal": [19.9, 22.7, 22.7]}}, "PBEsol": {"mean_conductivity_at_300_K_without_free_carriers_W_per_m_K": {"pure": 35.9, "1e17 per cm³": 35.9, "1e18 per cm³": 35.6, "1e19 per cm³": 33.1, "1e20 per cm³": 23.2, "1e21 per cm³": 10.1}, "defects_per_cm3_that_lower_it_by": {"a tenth": 1.4e+19, "half": 2.3e+20}, "with_1e20_defects_per_cm3": {"fall_at_300_K_percent": 35, "added_thermal_resistivity_at_300_K_m_K_per_kW": 15, "conductivity_at_300_K_with_part_of_the_scattering_W_per_m_K": {"the change of mass alone": 25.6, "the change of the bonds alone": 32.0}, "other_conductivities_W_per_m_K": {"across c, at 300 K": {"pure": 36.1, "with_defects": 23.5}, "along c, at 300 K": {"pure": 35.5, "with_defects": 22.4}, "at 200 K": {"pure": 69.5, "with_defects": 34.8}, "at 400 K": {"pure": 24.7, "with_defects": 17.9}, "at 600 K": {"pure": 15.6, "with_defects": 12.7}, "with boundaries that limit free paths to 20 nm, at 300 K": {"pure": 12.7, "with_defects": 9.91}, "with boundaries that limit free paths to 100 nm, at 300 K": {"pure": 21.2, "with_defects": 14.1}, "with boundaries that limit free paths to 1000 nm, at 300 K": {"pure": 29.9, "with_defects": 18.5}}, "below_which_half_of_the_heat_is_carried_by_relaxation_times_at_300_K": {"frequency_THz": {"pure": 5.0}, "free_path_nm": {"pure": 49}}, "mean_scattering_rates_of_phonons_at_300_K_per_ns": {"2 THz": {"by_the_defects": 5.3, "by_their_mass_alone": 6.2, "by_their_bonds_alone": 0.52, "in_the_pure_crystal": 36}, "3 THz": {"by_the_defects": 52, "by_their_mass_alone": 130, "by_their_bonds_alone": 2.8, "in_the_pure_crystal": 81}, "4 THz": {"by_the_defects": 350, "by_their_mass_alone": 460, "by_their_bonds_alone": 8.8, "in_the_pure_crystal": 140}, "6 THz": {"by_the_defects": 180, "by_their_mass_alone": 72, "by_their_bonds_alone": 48, "in_the_pure_crystal": 280}, "8 THz": {"by_the_defects": 140, "by_their_mass_alone": 66, "by_their_bonds_alone": 82, "in_the_pure_crystal": 360}, "12 THz": {"by_the_defects": 150, "by_their_mass_alone": 39, "by_their_bonds_alone": 140, "in_the_pure_crystal": 380}}}, "lowest_resonance": {"frequency_THz": 4.3}, "the_guest's_neighbours": [{"to": "3 O", "distance_Å": 1.98, "stretching_constant_eV_per_Å2": 17.0}, {"to": "3 O", "distance_Å": 2.0, "stretching_constant_eV_per_Å2": 14.8}], "Al's_neighbours_in_the_pure_crystal": [{"to": "3 O", "distance_Å": 1.86, "stretching_constant_eV_per_Å2": 6.4}, {"to": "3 O", "distance_Å": 1.97, "stretching_constant_eV_per_Å2": 1.6}], "principal_stiffnesses_against_moving_that_atom_alone_eV_per_Å2": {"Au": [48.2, 53.1, 53.1], "Al in the pure crystal": [19.0, 21.7, 21.7]}}}, "agreement": "At 300 K, 1e20 of these defects per cm³ lower the mean conductivity by 36% in r²SCAN, 35% in HSE06 and 35% in PBEsol. So the methods agree closely on the added resistivity, whose largest value is 1.04 times the smallest. Beside that of the Al that it replaces, the guest's mean stiffness is 142% higher in r²SCAN, 169% higher in HSE06 and 147% higher in PBEsol. In every method the change of mass alone scatters more than that of the bonds. The lowest resonance is at 4.5 THz in r²SCAN, 4.6 THz in HSE06 and 4.3 THz in PBEsol.", "structure": {"host": {"cell_in_Å": {"r²SCAN": {"a": 4.754, "c": 12.98}, "HSE06": {"a": 4.751, "c": 12.973}, "PBEsol": {"a": 4.773, "c": 13.008}}, "sites_in_r²SCAN": [["Al", "12c", 0.0, 0.0, 0.1482], ["O", "18e", 0.3063, 0.0, 0.25]], "starting_structure": "a measured one from the Crystallography Open Database"}, "the_guest's_place_in_r²SCAN_as_fractions_of_the_cell": [0.0, 0.0, 0.154], "nearby_atoms_in_r²SCAN_in_Å_from_the_guest_with_x_along_a_and_y_in_the_plane_of_a_and_b": [["Au", 0.0, 0.0, 0.0], ["O", 0.96, 1.47, -0.92], ["O", -1.75, 0.1, -0.92], ["O", 0.79, -1.56, -0.92], ["O", 1.51, 0.05, 1.31], ["O", -0.8, 1.28, 1.31], ["O", -0.71, -1.33, 1.31], ["Al", 0.0, 0.0, 2.76], ["Al", -2.48, 1.42, 0.4], ["Al", 0.01, -2.86, 0.4], ["Al", 2.47, 1.44, 0.4]]}, "notes": {"on all the methods": ["These values are for this defect alone, spread at random, with no clusters or precipitates. The higher concentrations may be far more than the crystal can dissolve.", "A charged defect comes with free carriers or with other defects that balance its charge, and their own scattering is left out, as is any heat that carriers conduct. For a shallow dopant, the free carriers can scatter more than the dopant does.", "The charge's pull on the ions is included only within the supercell. In 16 tests in r²SCAN, carrying it on to 11 Å by Coulomb's law typically raised the added resistivity by about 10% (from −4 to +21%), so it's probably a little low here, unless other charges screen that pull. The rates at the lowest frequencies typically rose by half, and at most nearly threefold, while some others fell. In 56 more tests it moved the lowest resonance by over 10% in about a tenth, and at most by a factor of two.", "Spin–orbit coupling is left out.", "In r²SCAN, the added resistivity at 1e20 per cm³ changes by 0.33% without the finest mesh of wavevectors, by relaxation times, and by 2.1% if the second neighbours' own force constants come from the strain alone.", "One of the pure crystal's shear moduli can be found from its long waves in two ways, which elasticity requires to agree. As speeds of sound, they differ by 7% in r²SCAN, probably from errors in the supercell's most distant force constants. ", "The pure crystal's own force constants and scattering rates were calculated once beforehand, in 304 core-hours, which the runs below leave out.", "VASP prints its BRMIX warning once in a charged cell's first, rough run, since that starts from neutral atoms' density. That one is harmless."]}, "run_times": ["r²SCAN relaxation in VASP, 2 runs (80 to 160 atoms): 285 to 868 s each on 16 vCPUs (AMD EPYC).", "r²SCAN force constants in VASP, 3 runs (80 to 160 atoms): 968 to 1,839 s each on 16 vCPUs (AMD EPYC, Intel Xeon).", "the change in the force constants, and the supercell's stability, 4 runs: 1 to 3 s each on 4 vCPUs (AMD EPYC, Intel Xeon).", "the T-matrix, and the Boltzmann equation in phono3py, 3 runs: 212 to 294 s each on 16 vCPUs (AMD EPYC).", "the scattering's phase shifts, for any resonances, 3 runs: 60 to 89 s each on 16 vCPUs (AMD EPYC, Intel Xeon).", "HSE06 relaxation in VASP (80 atoms): 756 s on 16 vCPUs (AMD EPYC).", "HSE06 force constants in VASP (80 atoms): 2,900 s on 16 vCPUs (AMD EPYC).", "PBEsol relaxation in VASP (80 atoms): 84 s on 16 vCPUs (AMD EPYC).", "PBEsol force constants in VASP (80 atoms): 531 s on 16 vCPUs (AMD EPYC)."]}